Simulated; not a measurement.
{"formula": "In2Se3", "space_group": "P-3m1", "property": "refractive index and optical absorption", "method": {"name": "r²SCAN+rVV10 by independent particles, moved to HSE06's gap, without excitons, local fields, phonons or spin–orbit coupling", "program": "dft", "known_error": "In our tests on 54 crystals with direct gaps over 1.2 eV, it missed the refractive index measured below the gap by 3% on average, while Abbe numbers were about a quarter too high, and absorption near the edge was often only half the measured."}, "notes": ["Local fields would lower the index and the absorption most for light polarised perpendicular to its layers. In our tests on four layered semiconductors, that index less the one within the layers was 0.2 to 0.6 too high, so a large birefringence may be half the real one, and a small one many times too small or of the wrong sign.", "The remaining notes are on the crystal's structure and ground state.", "A real form can lie above another if it is made at high pressure or temperature. DFT can also misrank two forms, as r²SCAN puts rutile above anatase, and hcp Co above bcc."], "caution": "Some of these results are doubtful; see the notes after them.", "structure": {"cell": {"a": 3.955, "c": 9.548}, "sites": [["In", "2d", "1/3", "2/3", 0.1947], ["Se", "1a", 0, 0, 0], ["Se", "2d", "1/3", "2/3", 0.6661]], "relaxed_in": "r²SCAN+rVV10", "starting_structure": "a calculated one from the Materials Project"}, "values": {"refractive_index_at_long_wavelengths": 3.03, "electronic_permittivity": 9.16, "refractive_index_at_589_nm": 3.36, "refractive_index_at_589_nm_by_polarisation": {"across c": 3.32, "along c": 3.43}, "birefringence_at_long_wavelengths": 0.034, "birefringence_at_589_nm": 0.105, "abbe_number": null, "onset_of_direct_absorption_at_1_per_μm_eV": 1.18, "onset_above_band_gap_eV": 0.57, "onset_of_direct_absorption_at_10_per_μm_eV": 2.56, "direct_absorption_at_589_nm_per_μm": 4.2, "efficiency_of_an_ideal_solar_cell_0.5_μm_thick_by_direct_absorption_percent": 12.1}, "measured": ["Measured on In2Se3 (phase not stated): electronic permittivity 9.53."], "ground_state": {"method": "r²SCAN+rVV10", "program": "dft", "energy_above_hull_meV_per_atom": 20, "magnetic_order": "none"}, "notes_on_the_results": {"notes": ["Every transition is moved up by 0.33 eV, which makes the least direct gap 1.16 eV, as in HSE06. The band gap in HSE06 is 0.61 eV, and without phonons nothing is absorbed between the two.", "The transition across r²SCAN+rVV10's least direct gap, at M, is weak: its Kane energy 2|p|²/m is 0.46 eV, as a mean over polarisations (0.69 across c and 0.00 along c). The first transition at that point whose mean Kane energy is 1 eV or more lies 1.58 eV higher.", "The polarisations' onsets lie close together: their spread, from where one reaches 1 per μm to where all do, is 0.03 eV.", "Up to 8 eV, the mean ε₂, smoothed, has peaks of 1.5 at 1.5 eV, 12 at 3.6 eV and 13 at 4.9 eV.", "Light of 589 nm lies above the direct gap, so the index there is the real part of a complex one, which we haven't tested and which can change fast with the wavelength. The mean index rises by 0.3568 from 656 to 486 nm, for an Abbe number of 6.6, which doesn't count, since the crystal absorbs at or near those wavelengths.", "Sunlight (AM1.5G) offers 61.9 mA/cm² above the band gap of 0.61 eV, of which a film 500 nm thick on a mirror, with no reflection at its front, absorbs 40.0. With only the radiative loss of a perfect absorber with that gap, a film's efficiency would be 12.1%. That counts only direct absorption. With so indirect a gap a real film also absorbs with a phonon's help, as silicon does, and could be far more efficient.", "The onsets share the error of HSE06's gap. In our tests on 27 semiconductors to which it gave under 1 eV, HSE06 missed the measured gap by 0.2 eV on average.", "The remaining notes are on the crystal's structure and ground state.", "The crystal lies 20 meV per atom above another structure of this formula, one built by analogy with a form of In₂S₃, in space group I4_1/amd.", "In r²SCAN+rVV10, a gap as narrow as this crystal's is often half the real one, or less."]}, "run_times": {"this_property": ["HSE06 single point with band energies (5 atoms, 144 k-points, bands at 1 k-point): 25 s on 16 vCPUs (AMD EPYC).", "r²SCAN+rVV10 single point with independent-particle optics, 2 runs (5 atoms, 243 k-points): 8 s (1 k-point for the optics, 9 empty bands) and 5.0 min (25 empty bands) on 4 vCPUs (Intel Xeon).", "Together these used 27 vCPU-minutes."]}}